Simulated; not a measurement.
{"formula": "YbBiCl6", "space_group": "C2", "property": "electric field gradients and quadrupole couplings", "method": {"name": "r²SCAN+rVV10", "program": "dft", "known_error": "In our tests on 74 crystals, none a known magnet or with a U, 83 quadrupole couplings lay typically 10% from the measured ones, but small ones can be far off, and in four salts with nearly degenerate d orbitals Fe's Mössbauer splittings were mostly 1.6 to 3 times too large."}, "notes": ["The gradients are for atoms at rest. Vzz is the tensor's principal value of largest size. A coupling is the size of eQVzz/h, for the isotope's tabulated quadrupole moment Q (Stone, IAEA, INDC(NDS)-0833, 2021, and for Bi arXiv:2503.19488). A site's number counts its element's sites in the structure's order. The gradients are calculated with harder PAW data than usual, which can change the gradients at elements other than Bi by about a tenth.", "Spin–orbit coupling is left out, which can move the gradients at and beside Yb and Bi. In our tests it moved some heavy elements' by next to nothing, and Bi's in Bi₂Se₃ by over half.", "The gradients are those of the magnetic state, whose order, uneven filling of the orbitals or slight distortion can give a site a gradient or an asymmetry that the structure's symmetry forbids. Where it makes a site's atoms differ, the largest is given. An NQR line leaves out the hyperfine field of that order, which would split it.", "The remaining notes are on the crystal's structure and ground state.", "r²SCAN binds trivalent Yb too weakly, by about 0.6 eV for each Yb atom beyond its usual error, and divalent YbCl₂ by 0.4, in our tests against measurement. It also puts Yb's filled 4f levels too high, which narrows the gap of a compound of divalent Yb or closes it.", "Beside the open 4f shell of trivalent Ce, Eu or Yb, the gap in r²SCAN+rVV10 usually opens at the 4f levels, and was 4 to 8 times too narrow in our tests on five oxides.", "r²SCAN+rVV10 can choose the wrong magnetic order, or give one to a crystal that really has none."], "caution": "Some of these results are doubtful; see the notes after them.", "values": {"sites": {"Yb": {"Vzz_1e21_V_per_m2": null}, "Bi": {"Vzz_1e21_V_per_m2": 3.55, "asymmetry": 0.51, "Vzz_axis": "at 58° to its shortest bond (to Cl)", "isotope": "209Bi", "quadrupole_coupling_size_MHz": 36.2, "highest_NQR_line_MHz": 5.91}, "Cl1": {"Vzz_1e21_V_per_m2": 7.94, "asymmetry": 0.95, "isotope": "35Cl", "quadrupole_coupling_size_MHz": 15.7, "highest_NQR_line_MHz": 8.95}, "Cl2": {"Vzz_1e21_V_per_m2": 8.57, "asymmetry": 0.71, "isotope": "35Cl", "quadrupole_coupling_size_MHz": 16.9, "highest_NQR_line_MHz": 9.16}, "Cl3": {"Vzz_1e21_V_per_m2": 8.53, "asymmetry": 0.76, "isotope": "35Cl", "quadrupole_coupling_size_MHz": 16.9, "highest_NQR_line_MHz": 9.2}}}, "structure": {"cell": {"a": 6.807, "b": 11.877, "c": 6.325, "beta": 111.14}, "sites": [["Yb", "2a", 0, 0, 0], ["Bi", "2a", 0, 0.6685, 0], ["Cl", "4c", 0.226, 0.8402, 0.2565], ["Cl", "4c", 0.2336, 0.007, 0.7524], ["Cl", "4c", 0.2529, 0.656, 0.7522]], "relaxed_in": "r²SCAN+rVV10", "starting_structure": "a guess, made by putting other elements into another crystal's structure, and relaxing or resizing it with learned potentials"}, "ground_state": {"method": "r²SCAN+rVV10", "program": "dft", "energy_above_hull_meV_per_atom": 14, "magnetic_order": "antiferromagnetic"}, "notes_on_the_results": {"notes": ["In 10²¹ V/m², Vzz comes out as +3.43 (asymmetry 0.67) at Yb. That isn't given as a value, since the f shell may be partly filled, and this calculation can't be relied on for which of its orbitals are filled.", "By Löwdin's projections, Bi's p orbital along the axis of Vzz holds 0.59 electrons, and the two across it 0.60 each on average. These counts move charge from anions to cations, so they compare only between sites with like neighbours, and to about 0.03 electron. In our tests an imbalance of under 0.2 electron followed the gradient poorly.", "Where the asymmetry is near 1, Vzz's sign and axis say little."]}, "run_times": {"this_property": ["r²SCAN+rVV10 single point with electric field gradients (16 atoms, 96 k-points, spin-polarised, 800 eV cutoff): 18 min on 16 vCPUs (Intel Xeon).", "r²SCAN+rVV10 single point (16 atoms, 96 k-points, spin-polarised): 2.2 min on 16 vCPUs (AMD EPYC).", "Together these used 5.4 vCPU-hours."]}}